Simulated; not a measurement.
{"material": "amorphous SiO₂/largely crystalline HfO₂ with an oxide layer of 50% Nb and 50% P", "family": "dipole layers between amorphous silica and largely crystalline hafnia", "design": {"dopant": "P", "codopant": "Nb", "share": 50}, "added_cations_1e14_per_cm2": {"Nb": 3.63, "P": 3.63}, "method": "Learned potentials made this structure. NEP89 quenched the two films, and PET-MAD relaxed them, and then, with every mass set to 25 u, melted the middle of the stack at 5000 K, held it at 3200 K for 4.5 ps, cooled it to 1400 K in 9 ps and then to 100 K, and relaxed it. r²SCAN at 500 eV (PAW, Γ point, dipole correction) then relaxed it for up to 12 steps, towards 0.12 eV/Å. Atoms tagged 0 stayed where the potentials put them, and those tagged 2 moved as one body. The undoped stacks' and crystalline oxides' values were calculated beforehand in the DFT code, with the same PAW files. A threshold shift is the vacuum step of a blank, which is the same stack with a layer of HfO₂, less this stack's. In trials with P alone, no chain of bonds joined the silica to the hafnia in 3 of 16 cells. The shift of such a cell is that of two separate faces with the oxide between them, and not of a bonded gate stack.", "check_against_measurements": "This method missed its check: for six elements, differences between mean shifts were 0.32 V off, where 0.25 was allowed and predicting no change gives 0.44. That supports a large change's direction, and not its size. The other quantities are unchecked. No measured shift was compared for Nb. No measured shift was compared for P.", "limits": "There is no silicon channel, gate metal or fixed charge, and the layer was put at the interface by hand. The potentials have no explicit long-range electrostatics. PET-MAD's energies favour large dipoles more than r²SCAN's do, so it probably exaggerates differences between layers. The slab's free faces can set its gap. The melt's height is fixed by an assumed volume for each oxide, which the added thickness mostly repeats.", "note": "This is one small glass. Its step scatters from glass to glass by 0.6 to 1.2 V, depending on the layer, so only the mean of many is a prediction. A state's shares are as the DFT code divides it among the atoms, and another division would give other shares.", "zero_of_the_shifts": "The blank only adds HfO₂ to HfO₂, which should shift nothing, yet its vacuum step lies 0.26 ± 0.05 V from that of the stack with no layer, for an unknown cause. So the zero of these shifts is unsure by about that much, and those from the blank were mostly more negative than the measured ones.", "threshold_shift_of_all_cells_V": {"mean": -0.368, "standard_error": 0.099, "cells": 125, "mean_from_the_stack_with_no_layer": -0.098}, "r2SCAN": {"vacuum_step_hafnia_less_silica_eV": -1.832, "slab_gap_eV": 2.945, "highest_filled_state_shares": {"O": 0.95, "Si": 0.05, "Hf": 0.0, "Nb": 0.0, "P": 0.0}, "lowest_empty_state_shares": {"O": 0.3, "Si": 0.0, "Hf": 0.05, "Nb": 0.64, "P": 0.0}, "threshold_shift_V": 0.916, "largest_force_left_eV_per_angstrom": 0.117, "dopants": {"Nb": {"effective_coordination_number": 4.71, "oxygen_bond_angstrom": 1.921, "share_of_its_oxygens_on_Si": 0.22, "share_of_its_oxygens_on_Hf": 0.56}, "P": {"effective_coordination_number": 3.92, "oxygen_bond_angstrom": 1.534, "share_of_its_oxygens_on_Si": 0.33, "share_of_its_oxygens_on_Hf": 0.4}}, "Si_O_Si_bridges": 44, "oxygens_on_one_Si": 9, "O_O_bonds": 0}, "structure_from_the_learned_potentials": {"cell_angstrom": [10.5, 10.5, 30.0], "elements": "O O O O O O O O O O Si O O Si O Si O Si Si Si O O Si O Si Si O O O O O O O O O Si Si Si Si O O O O Si Si Si Si O O O O O O Si O Si Si Si O Si Si O O O Si O O O O O O O O O Hf O O Hf O O O O Hf Hf O Hf Hf O O O O O O O Hf Hf Hf O O O Hf O O O O Hf O O O O O Hf Hf O O O O Hf O O O Hf Hf O O Hf Hf O O O Hf O Hf O O Hf Hf O Hf O Hf O O O Nb O O O O O P O Nb O O P O O O P O O Nb Nb O O O O O O O P", "tags": "1111110101100110011011001100011111101000000011001010110101000101010000002122121222221111211211111221122111122212122222112121221122222111112122111111111111111111111111111111", "positions_angstrom": [[1.79, 4.728, 12.042], [3.609, 6.787, 12.727], [9.087, 9.836, 10.787], [1.034, 0.488, 10.141], [10.277, 5.117, 10.782], [0.503, 2.846, 13.179], [4.453, 9.65, 6.778], [9.686, 9.26, 13.258], [8.537, 1.467, 6.329], [8.331, 6.896, 10.577], [3.252, 5.399, 11.889], [7.376, 3.233, 5.016], [0.946, 4.693, 7.018], [4.302, 2.74, 13.109], [5.781, 10.48, 10.553], [6.876, 3.673, 8.939], [5.668, 2.308, 6.541], [5.821, 0.251, 12.155], [0.36, 1.876, 9.61], [7.638, 4.477, 6.057], [7.648, 4.545, 10.037], [6.956, 2.112, 9.432], [7.037, 1.801, 5.801], [3.736, 7.984, 8.836], [1.441, 1.71, 13.695], [0.086, 9.662, 10.137], [4.227, 7.091, 6.43], [0.634, 2.072, 6.609], [2.06, 8.692, 6.911], [0.835, 8.827, 11.404], [4.271, 4.214, 12.466], [3.688, 5.773, 10.326], [7.395, 0.258, 12.644], [10.289, 2.703, 10.852], [9.563, 4.695, 13.008], [10.15, 5.696, 7.041], [8.205, 5.028, 13.707], [1.544, 3.213, 7.347], [5.978, 0.838, 9.188], [6.539, 0.26, 5.424], [0.088, 8.867, 8.743], [5.784, 6.479, 8.406], [7.687, 3.846, 7.555], [4.573, 2.698, 7.667], [7.097, 6.974, 11.612], [4.695, 6.85, 9.602], [0.469, 8.68, 7.161], [9.09, 5.178, 5.916], [5.7, 7.24, 10.839], [5.279, 3.87, 8.581], [7.437, 8.303, 12.455], [10.352, 9.984, 6.386], [5.35, 1.781, 12.358], [8.408, 9.563, 12.238], [9.738, 0.863, 8.516], [0.228, 4.02, 11.962], [5.798, 6.813, 6.799], [8.977, 5.529, 10.004], [4.536, 1.378, 8.623], [9.944, 0.983, 6.915], [3.575, 8.362, 7.248], [3.288, 9.231, 15.28], [6.461, 5.6, 5.97], [2.924, 1.95, 13.155], [6.073, 9.755, 6.64], [4.773, 2.757, 14.685], [9.519, 5.755, 8.535], [6.605, 8.215, 6.488], [3.15, 3.108, 7.006], [6.627, 10.364, 8.056], [1.504, 2.949, 8.935], [10.481, 7.232, 6.644], [4.624, 1.449, 23.167], [1.016, 7.332, 18.041], [1.121, 8.17, 24.556], [1.119, 9.424, 22.973], [9.862, 0.18, 21.311], [6.37, 5.586, 23.456], [6.417, 2.902, 20.783], [1.124, 6.698, 23.169], [6.37, 4.211, 24.926], [8.117, 9.426, 22.974], [9.871, 5.587, 23.456], [4.623, 2.918, 24.558], [10.328, 7.553, 15.575], [1.156, 3.908, 20.896], [9.925, 1.526, 19.429], [9.86, 2.857, 21.026], [8.12, 6.701, 23.166], [9.91, 5.4, 21.292], [2.959, 2.604, 21.133], [1.124, 4.173, 22.976], [4.665, 5.267, 19.202], [6.25, 5.373, 21.336], [1.698, 8.099, 16.327], [0.953, 9.314, 20.86], [4.755, 9.384, 20.818], [2.873, 1.771, 24.984], [2.87, 4.212, 24.935], [2.873, 10.371, 21.245], [8.186, 4.082, 20.795], [9.866, 1.772, 24.984], [2.873, 7.022, 24.984], [1.269, 2.495, 19.432], [6.13, 9.678, 16.87], [6.162, 6.545, 19.649], [9.104, 6.371, 17.426], [6.37, 9.462, 24.932], [8.121, 1.454, 23.158], [4.621, 6.701, 23.165], [1.53, 7.504, 20.516], [9.868, 0.336, 23.457], [4.58, 3.916, 20.789], [6.37, 7.02, 24.983], [9.871, 7.022, 24.982], [4.627, 9.425, 22.971], [4.618, 4.174, 22.975], [2.87, 0.336, 23.456], [6.635, 8.293, 20.476], [2.916, 5.053, 17.41], [1.12, 1.449, 23.173], [2.699, 6.434, 19.304], [4.622, 8.17, 24.556], [8.268, 2.805, 19.119], [2.871, 9.463, 24.925], [8.121, 2.92, 24.552], [6.496, 1.656, 19.166], [8.056, 5.711, 19.549], [8.121, 4.178, 22.97], [6.376, 1.769, 24.981], [8.12, 8.171, 24.557], [9.869, 4.214, 24.928], [6.373, 0.334, 23.456], [2.892, 5.215, 21.21], [10.449, 1.529, 17.385], [10.046, 6.53, 19.357], [8.109, 9.584, 20.84], [6.358, 0.188, 21.307], [1.121, 2.922, 24.56], [5.675, 4.892, 16.302], [2.872, 5.584, 23.461], [9.866, 9.463, 24.929], [9.592, 8.308, 20.244], [4.52, 0.095, 19.282], [2.916, 1.343, 19.566], [4.893, 9.624, 12.937], [7.548, 3.707, 14.444], [7.943, 8.152, 16.075], [7.121, 5.754, 12.714], [4.477, 2.526, 19.191], [9.023, 6.979, 16.06], [2.525, 1.303, 17.512], [4.023, 8.24, 13.998], [8.445, 6.005, 15.017], [1.377, 1.598, 15.321], [0.713, 9.256, 12.898], [1.104, 0.237, 13.041], [5.586, 7.738, 15.207], [1.02, 5.139, 19.331], [6.388, 8.283, 16.483], [8.11, 0.298, 19.258], [1.555, 8.365, 13.744], [6.217, 3.277, 15.721], [4.116, 6.092, 16.669], [6.109, 7.173, 17.548], [4.269, 7.582, 20.175], [6.49, 2.202, 17.172], [1.054, 9.965, 16.563], [3.452, 7.595, 17.628], [3.058, 6.7, 15.242], [1.162, 0.053, 19.371], [1.228, 0.979, 16.757]]}, "structure_after_r2SCAN": {"cell_angstrom": [10.5, 10.5, 30.0], "elements": "O O O O O O O O O O Si O O Si O Si O Si Si Si O O Si O Si Si O O O O O O O O O Si Si Si Si O O O O Si Si Si Si O O O O O O Si O Si Si Si O Si Si O O O Si O O O O O O O O O Hf O O Hf O O O O Hf Hf O Hf Hf O O O O O O O Hf Hf Hf O O O Hf O O O O Hf O O O O O Hf Hf O O O O Hf O O O Hf Hf O O Hf Hf O O O Hf O Hf O O Hf Hf O Hf O Hf O O O Nb O O O O O P O Nb O O P O O O P O O Nb Nb O O O O O O O P", "tags": "1111110101100110011011001100011111101000000011001010110101000101010000002122121222221111211211111221122111122212122222112121221122222111112122111111111111111111111111111111", "positions_angstrom": [[1.716, 4.709, 11.921], [3.467, 6.807, 12.583], [8.996, 9.89, 10.731], [0.926, 0.582, 10.217], [10.137, 5.35, 10.896], [0.4, 2.749, 12.855], [4.453, 9.65, 6.778], [9.621, 9.369, 13.204], [8.537, 1.467, 6.329], [8.186, 7.005, 10.411], [3.162, 5.405, 11.767], [7.376, 3.233, 5.016], [0.946, 4.693, 7.018], [4.239, 2.796, 12.993], [5.779, 10.475, 10.533], [6.876, 3.673, 8.939], [5.668, 2.308, 6.541], [5.769, 0.294, 12.122], [0.29, 1.941, 9.575], [7.638, 4.477, 6.057], [7.614, 4.579, 10.029], [6.957, 2.113, 9.429], [7.037, 1.801, 5.801], [3.736, 7.984, 8.836], [1.391, 1.761, 13.522], [0.001, 9.734, 10.095], [4.227, 7.091, 6.43], [0.634, 2.072, 6.609], [2.06, 8.692, 6.911], [0.747, 8.874, 11.348], [4.215, 4.261, 12.344], [3.63, 5.744, 10.212], [7.329, 0.3, 12.645], [10.084, 2.919, 10.614], [9.542, 4.639, 13.071], [10.15, 5.696, 7.041], [8.151, 5.051, 13.652], [1.544, 3.213, 7.347], [5.978, 0.838, 9.188], [6.539, 0.26, 5.424], [0.088, 8.867, 8.743], [5.784, 6.479, 8.406], [7.687, 3.846, 7.555], [4.573, 2.698, 7.667], [7.039, 7.026, 11.544], [4.665, 6.837, 9.576], [0.469, 8.68, 7.161], [9.09, 5.178, 5.916], [5.602, 7.248, 10.848], [5.279, 3.87, 8.581], [7.401, 8.337, 12.4], [10.352, 9.984, 6.386], [5.316, 1.833, 12.294], [8.334, 9.622, 12.19], [9.738, 0.863, 8.516], [0.122, 4.087, 11.864], [5.798, 6.813, 6.799], [8.892, 5.618, 9.976], [4.536, 1.378, 8.623], [9.944, 0.983, 6.915], [3.575, 8.362, 7.248], [3.194, 9.358, 15.076], [6.461, 5.6, 5.97], [2.868, 1.996, 12.985], [6.073, 9.755, 6.64], [4.628, 2.871, 14.584], [9.519, 5.755, 8.535], [6.605, 8.215, 6.488], [3.15, 3.108, 7.006], [6.627, 10.364, 8.056], [1.504, 2.949, 8.935], [10.481, 7.232, 6.644], [4.359, 2.018, 22.924], [0.823, 7.791, 17.874], [0.856, 8.739, 24.314], [0.854, 9.993, 22.73], [9.599, 0.727, 21.066], [6.105, 6.154, 23.213], [6.124, 3.444, 20.603], [0.859, 7.267, 22.926], [6.105, 4.78, 24.683], [7.853, 9.995, 22.731], [9.606, 6.156, 23.213], [4.358, 3.487, 24.315], [10.216, 7.706, 15.385], [0.881, 4.411, 20.676], [9.607, 2.044, 19.157], [9.598, 3.381, 20.782], [7.856, 7.27, 22.923], [9.654, 5.928, 21.069], [2.666, 3.154, 20.93], [0.859, 4.742, 22.734], [4.407, 5.809, 18.924], [5.942, 5.923, 21.089], [1.586, 8.349, 16.081], [0.678, 9.842, 20.629], [4.514, 9.908, 20.594], [2.608, 2.34, 24.741], [2.606, 4.781, 24.692], [2.638, 10.942, 20.983], [7.905, 4.593, 20.55], [9.601, 2.341, 24.741], [2.608, 7.591, 24.741], [1.001, 2.992, 19.186], [5.98, 9.9, 16.329], [5.91, 7.097, 19.398], [8.942, 6.683, 17.278], [6.106, 10.031, 24.689], [7.857, 2.023, 22.915], [4.356, 7.27, 22.922], [1.259, 8.027, 20.343], [9.604, 0.905, 23.214], [4.308, 4.476, 20.553], [6.105, 7.588, 24.74], [9.606, 7.591, 24.739], [4.362, 9.994, 22.728], [4.353, 4.742, 22.732], [2.606, 0.905, 23.213], [6.366, 8.829, 20.273], [2.608, 5.226, 17.251], [0.855, 2.018, 22.93], [2.418, 6.976, 19.12], [4.358, 8.739, 24.313], [7.987, 3.312, 18.914], [2.606, 10.032, 24.682], [7.856, 3.489, 24.31], [6.123, 2.058, 19.096], [7.789, 6.26, 19.381], [7.856, 4.747, 22.728], [6.111, 2.338, 24.738], [7.855, 8.739, 24.314], [9.605, 4.782, 24.685], [6.108, 0.902, 23.213], [2.642, 5.762, 20.984], [10.254, 1.824, 17.143], [9.808, 7.031, 19.16], [7.875, 10.092, 20.599], [6.129, 0.754, 21.062], [0.856, 3.491, 24.318], [5.472, 5.034, 16.238], [2.607, 6.153, 23.218], [9.601, 10.032, 24.686], [9.349, 8.848, 19.993], [4.399, 0.657, 19.084], [2.614, 1.876, 19.368], [4.809, 9.67, 12.833], [7.41, 3.786, 14.396], [7.817, 8.315, 15.741], [7.132, 5.784, 12.607], [4.176, 3.076, 18.99], [8.9, 7.166, 15.861], [2.324, 1.694, 17.349], [3.89, 8.279, 13.826], [8.376, 6.06, 14.94], [1.263, 1.869, 15.141], [0.634, 9.294, 12.833], [1.133, 0.22, 13.046], [5.486, 7.774, 14.929], [0.769, 5.629, 19.13], [6.254, 8.484, 16.125], [7.858, 0.787, 19.032], [1.437, 8.347, 13.66], [6.04, 3.42, 15.638], [3.892, 6.19, 16.601], [5.993, 7.516, 17.323], [3.998, 8.141, 19.932], [6.244, 2.336, 17.075], [0.974, 10.25, 16.385], [3.258, 7.848, 17.393], [2.941, 6.813, 15.098], [0.935, 0.544, 19.149], [1.062, 1.27, 16.568]]}, "run_times": ["melt and quench of 2 cells with the learned potential PET-MAD, 64 runs (172 atoms): 2,159 to 6,848 s each on 4 vCPUs (AMD EPYC, Intel Xeon).", "r²SCAN relaxation, 127 runs (172 atoms): 137 to 785 s each on 16 vCPUs (AMD EPYC, Intel Xeon).", "HSE06 single point, 4 runs (172 atoms): 536 to 922 s each on 16 vCPUs (AMD EPYC, Intel Xeon)."]}